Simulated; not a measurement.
{"formula": "LaAgAu", "space_group": "Immm", "property": "Bader charges", "method": {"name": "r²SCAN, with Bader's analysis of the density", "program": "our DFT code", "known_error": "In our tests on over 100 crystals, our DFT code's and VASP's mean charges of an element differed by 0.01 e in the median, and by about 0.3 e at most, in perchlorates, where our DFT code's match a calculation with all the electrons."}, "notes": ["A Bader charge is not an oxidation state: in a salt it's usually smaller, and in an alloy it also counts how the atoms share the space.", "Our own script averages the atoms' charges, and gives any maximum of the density on a bond between two like atoms of a non-metal or metalloid to those atoms.", "Electrons between the atoms, as in an electride, count as an atom's unless the density has a maximum there.", "The values leave out spin–orbit coupling."], "caution": "The crystal's structure or ground state is in some doubt; see the notes after the results.", "values": {"mean_charges_e": {"La": 1.58, "Ag": -0.55, "Au": -1.03}, "mean_basin_volumes_Å3": {"La": 22.6, "Ag": 23.3, "Au": 27.5}}, "structure": {"cell": {"a": 4.772, "b": 7.472, "c": 8.231}, "sites": [["La", "4g", 0, 0.2475, 0], ["Ag", "4i", 0, 0, 0.3356], ["Au", "4j", 0.5, 0, 0.1701]], "relaxed_in": "r²SCAN", "starting_structure": "a calculated one from the Alexandria database"}, "ground_state": {"method": "r²SCAN", "program": "our DFT code", "energy_above_hull_meV_per_atom": 25, "magnetic_order": "none"}, "notes_on_the_results": {"notes": ["The remaining notes are on the crystal's structure and ground state.", "The crystal lies 25 meV per atom above another structure of this formula, one from our own calculations in space group P-62m."]}, "run_times": {"this_property": ["Our DFT code, r²SCAN single point with Bader charges (6 atoms, 576 k-points): 20 s on 4 vCPUs (AMD EPYC)."]}}